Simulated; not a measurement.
{"property": "hyperfine couplings of a paramagnetic defect, as ESR and ENDOR would see them", "host": "α-quartz SiO₂", "formula": "SiO2", "defect": "Cr on a site of Si", "symbol": "Cr_Si", "charge": -1, "spin_S": "3/2", "method": "Every coupling is calculated by DFT, and not measured, in the plane-wave PAW program VASP 6.6.1 (a patched build), with the tensors as in Szász, Hornos, Marsman and Gali (Phys. Rev. B 88, 075202). Each is under its method's name: the screened hybrid HSE06; DD-PBE0, an unscreened hybrid with a share of 1/ε∞ = 0.417 of exact exchange (with ε∞ from r²SCAN in our DFT code); the meta-GGA r²SCAN; or the GGA PBEsol. With less exact exchange a trapped carrier tends to spread further. The cell has 144 sites, on r²SCAN's lattice from our DFT code, with the Γ point alone, a cutoff of 400 eV and the PAW files Cr_pv, O and Si_GW. The starting structure and the spin came from an earlier search over sites, shapes and spins, in r²SCAN and HSE06 in our DFT code. HSE06 relaxed it at that spin, aiming at forces under 0.05 eV/Å. Each method was then made self-consistent at that one structure and spin, from HSE06's orbitals. The contact term includes VASP's perturbative term for the core's polarisation at Cr and O, which VASP finds with a GGA's potential in every method. It leaves out the frozen core's polarisation at Si. No zero-field splitting is given, since this method can't give one for spins on heavier atoms or on separate anions. The calculation is scalar-relativistic, with no spin–orbit coupling, and so has no g shift and no orbital term. It has no vibrations either. Nuclear spins, moments and abundances are from EasySpin's table, after Stone (IAEA INDC(NDS)-0658 and 0650).", "lab_check": "For transition-metal guests' own nuclei, the method missed its check against 28 measured couplings: HSE06's median error in a coupling's size was 39%, with 8 within 30%. DD-PBE0's was 39%, r²SCAN's 51% and PBEsol's 48%. Even the 16 d³ and d⁵ ions of V to Fe, which have little orbital moment, were all too small in size in HSE06, by 30 to 57%. The 5 d⁷ and d⁸ ions of Co, Ni and Cu, whose orbital term is left out, were all too large, by 15 to 216%. For nuclei other than transition-metal guests' own, the method passed its check against 73 measured couplings of 45 centres: HSE06's median error in a coupling's size was 7%, with 65 within 30%. DD-PBE0's was 7%, r²SCAN's 10% and PBEsol's 19%. HSE06's median error in 16 measured quadrupole couplings' sizes was 8%, and 58 of 71 centres had the point group of their source's model. Signs weren't checked, and many of the measured values were read from abstracts or from others' tables. Another 8 measured centres have no finished calculation.", "known_error": "In tests in HSE06 on a few centres, the largest coupling of the atom with the most spin changed by up to 7% in a cell twice as large (5 centres, in SiC, AlN, Si₃N₄ and HfO₂), by up to 3% with a higher cutoff and finer grids (9 centres), and by under 1% when relaxed further (10). In the first two of those tests, weaker couplings changed by up to 11% and 6%. All of those were at the Γ point. For five more centres in smaller cells of InGaZnO₄, In₂O₃ and ZnO, three of them at a mean-value point, the higher cutoff and finer grids changed none by over 4%. In narrower gaps the spin reaches further, and the errors are larger: for Se⁺ in Si, in PBEsol, 512 sites on a mesh changed the nearest Si's coupling by about 20%, and a weaker one by over a factor of two. Each PAW file was tested on a few small radicals or free ions, against all-electron X2C in PySCF in the same functional, with the coupling's operator by our own code. Each isotope below has VASP's error in a for the worst test with s-like spin, and for the worst with pure p or d spin, whose a comes from polarisation alone, where there was such a test. Those errors are percentages of the all-electron HSE06 value, and a positive one lies on the side away from zero. With p or d spin, much of r²SCAN's and PBEsol's difference from HSE06 in a is this error in the core's treatment, so b and the atoms' spins compare the functionals more fairly. The field gradients weren't tested in that way. Quadrupole couplings of B, Zn, Ga, Ge and In may be somewhat off. Searching 47 defects again, with three times the random moves, found a state that was over 0.1 eV lower at 5 of their 154 stable charges (3%), all in oxides.", "definitions": "Couplings are for H = S·A·I, with the state's whole spin S, and include the sign of the isotope's magnetic moment. The isotropic part a is the contact term. The axial part b is half of the dipolar principal value of largest size, so an axial tensor has a + 2b along its axis and a − b across it. At g = 2, 28.0 MHz splits a line by 1 mT. Vzz is the electric field gradient's principal value of largest size, and η is |Vxx − Vyy|/|Vzz|. In the methods other than HSE06, b and Vzz are from the principal values whose axes lie nearest to HSE06's. An atom's spin is the net spin, in electrons, of all the space that is nearer to it than to any other atom, so a vacancy's is shared among its neighbours. The parts by angular momentum are those within its PAW sphere, which misses much of a diffuse orbital and can take in some of a neighbour's. Places are in Å from the defect's middle. They and the axes are in the Cartesian frame of the primitive cell below. A small v is a vacancy.", "notes": ["Spin lies in the d shell of Cr. Except in high-spin d⁵ and octahedral d³, the missing orbital term can change its couplings by up to a factor of three, or even their sign."], "structure_in_HSE06": {"in_words": "One Cr lies on a 4-fold site of Si, with 4 O at 1.83 to 1.85 Å.", "atoms_as_element_x_y_z_spin": ["Cr 0.00 0.00 0.00 2.75", "O -0.05 1.22 1.36 0.04", "O -1.03 0.66 -1.36 0.04", "O -1.01 -1.45 0.54 0.06", "O 1.76 0.15 -0.54 0.06"]}, "spin_on_all_atoms_by_element": {"HSE06": {"Cr": 2.75, "O": 0.21, "Si": 0.03}, "DD-PBE0": {"Cr": 2.78, "O": 0.19, "Si": 0.03}, "r²SCAN": {"Cr": 2.71, "O": 0.25, "Si": 0.04}, "PBEsol": {"Cr": 2.67, "O": 0.28, "Si": 0.05}}, "isotopes": {"⁵³Cr": {"I": "3/2", "γ/2π_MHz/T": -2.411, "Q_barn": -0.15, "natural_abundance_percent": 9.501, "tests_on_radicals": {"with pure d spin": {"all_electron_a_in_HSE06_MHz": 62.9, "VASP's_error_percent": {"HSE06": 1, "r²SCAN": 27, "PBEsol": 7}}}}, "¹⁷O": {"I": "5/2", "γ/2π_MHz/T": -5.774, "Q_barn": -0.0256, "natural_abundance_percent": 0.038, "tests_on_radicals": {"with s-like spin": {"all_electron_a_in_HSE06_MHz": -275, "VASP's_error_percent": {"HSE06": 3, "r²SCAN": 15, "PBEsol": 6}}, "with pure p spin": {"all_electron_a_in_HSE06_MHz": -58.8, "VASP's_error_percent": {"HSE06": 5, "r²SCAN": 69, "PBEsol": 19}}, "VASP's_error_in_b_in_HSE06_percent": 2}}, "²⁹Si": {"I": "1/2", "γ/2π_MHz/T": -8.465, "natural_abundance_percent": 4.6832, "tests_on_radicals": {"with s-like spin": {"all_electron_a_in_HSE06_MHz": -416, "VASP's_error_percent": {"HSE06": 1, "r²SCAN": -5, "PBEsol": 2}}, "with pure p spin": {"all_electron_a_in_HSE06_MHz": -145, "VASP's_error_percent": {"HSE06": 3, "r²SCAN": -15, "PBEsol": 8}}, "VASP's_error_in_b_in_HSE06_percent": -1}}}, "about_the_shells": "No symmetry was imposed on the runs. The approximate point group has those of the crystal's operations that keep the nearby atoms within 0.07 Å (0.2 Å in a flexible network, if its bonds match), and the main spins and their couplings within 15%, in HSE06 or on a mesh if one was run. Spins and tensors are averaged over it, since the supercell and its k-point often have less symmetry than the defect. Where they split like nuclei by more than that, the group found is too low. A shell is the nuclei of one element that lie about as far from the defect's middle and whose principal values match within about 5% of the largest, by symmetry or by chance. Its values are their mean, and its place, neighbours and axis are those of one of them. Only the defect's own atoms, those with the most spin and the most strongly coupled are given, and none that lies nearly as close to the defect's image in the next cell. The values are for one frozen structure, whose spin can be gathered on fewer atoms than ESR finds. A real centre that hops or tunnels between like distortions shows their average, and one on another of the host's sites may differ.", "approximate_point_group": "C2", "shells": [{"nucleus": "⁵³Cr", "count": 1, "role": "the defect's own and the one with the most spin in HSE06", "place_Å": "0.00 0.00 0.00", "neighbours": "4 O at 1.83 to 1.85 Å", "spin_on_each_atom": {"HSE06": 2.753, "DD-PBE0": 2.781, "r²SCAN": 2.713, "PBEsol": 2.674}, "spin_in_its_sphere_in_HSE06": {"s": 0.025, "p": 0.027, "d": 2.71}, "isotropic_a_MHz": {"HSE06": 27.6, "DD-PBE0": 30.1, "r²SCAN": 24.4, "PBEsol": 23.6}, "core's_part_of_a_in_HSE06_MHz": 51.7, "axial_b_MHz": {"HSE06": 4.4, "DD-PBE0": 4.34, "r²SCAN": 3.72, "PBEsol": 4.61}, "principal_values_in_HSE06_MHz": [36.4, 23.3, 23.2], "axis_of_b_in_HSE06": "0.54 0.31 0.78", "quadrupole_coupling_eQVzz/h_MHz": {"HSE06": 32.9, "DD-PBE0": 32.7, "r²SCAN": 32.7, "PBEsol": 32.8}, "η_in_HSE06": 0.52}, {"nucleus": "¹⁷O", "count": 2, "place_Å": "-1.01 -1.45 0.54", "from_the_nearest_atom_with_the_most_spin_Å": 1.85, "neighbours": "1 Si at 1.57 Å and 1 Cr at 1.85 Å", "spin_on_each_atom": {"HSE06": 0.057, "DD-PBE0": 0.051, "r²SCAN": 0.064, "PBEsol": 0.071}, "spin_in_its_sphere_in_HSE06": {"s": 0.003, "p": 0.021}, "isotropic_a_MHz": {"HSE06": -8.5, "DD-PBE0": -8.55, "r²SCAN": -11.6, "PBEsol": -7.57}, "core's_part_of_a_in_HSE06_MHz": 1.29, "axial_b_MHz": {"HSE06": -2.12, "DD-PBE0": -2.01, "r²SCAN": -2.23, "PBEsol": -2.26}, "principal_values_in_HSE06_MHz": [-12.7, -8.1, -4.66], "quadrupole_coupling_eQVzz/h_MHz": {"HSE06": -3.01, "DD-PBE0": -3.06, "r²SCAN": -2.7, "PBEsol": -2.84}, "η_in_HSE06": 0.58}, {"nucleus": "²⁹Si", "count": 2, "place_Å": "2.57 0.53 -1.84", "from_the_nearest_atom_with_the_most_spin_Å": 3.2, "neighbours": "4 O at 1.57 to 1.63 Å", "spin_on_each_atom": {"HSE06": 0.008, "DD-PBE0": 0.007, "r²SCAN": 0.01, "PBEsol": 0.011}, "spin_in_its_sphere_in_HSE06": {"s": 0.003, "p": 0.004, "d": 0.002}, "isotropic_a_MHz": {"HSE06": -8.61, "DD-PBE0": -7.39, "r²SCAN": -10.4, "PBEsol": -11.2}, "axial_b_MHz": {"HSE06": -0.74, "DD-PBE0": -0.73, "r²SCAN": -0.77, "PBEsol": -0.71}, "principal_values_in_HSE06_MHz": [-10.1, -8.14, -7.6], "axis_of_b_in_HSE06": "-0.67 -0.06 0.74"}, {"nucleus": "²⁹Si", "count": 2, "place_Å": "0.88 2.40 1.85", "from_the_nearest_atom_with_the_most_spin_Å": 3.16, "neighbours": "4 O at 1.58 to 1.63 Å", "spin_on_each_atom": {"HSE06": 0.007, "DD-PBE0": 0.006, "r²SCAN": 0.009, "PBEsol": 0.011}, "spin_in_its_sphere_in_HSE06": {"s": 0.002, "p": 0.003, "d": 0.002}, "isotropic_a_MHz": {"HSE06": -7.28, "DD-PBE0": -5.83, "r²SCAN": -8.57, "PBEsol": -11.7}, "axial_b_MHz": {"HSE06": -0.87, "DD-PBE0": -0.84, "r²SCAN": -0.9, "PBEsol": -0.94}, "principal_values_in_HSE06_MHz": [-9.02, -6.78, -6.04], "axis_of_b_in_HSE06": "0.26 0.71 0.66"}, {"nucleus": "¹⁷O", "count": 2, "place_Å": "-0.05 1.22 1.36", "from_the_nearest_atom_with_the_most_spin_Å": 1.83, "neighbours": "1 Si at 1.58 Å and 1 Cr at 1.83 Å", "spin_on_each_atom": {"HSE06": 0.045, "DD-PBE0": 0.041, "r²SCAN": 0.053, "PBEsol": 0.056}, "spin_in_its_sphere_in_HSE06": {"s": -0.001, "p": 0.012}, "isotropic_a_MHz": {"HSE06": 1.65, "DD-PBE0": 1.98, "r²SCAN": -1.27, "PBEsol": 0.7}, "core's_part_of_a_in_HSE06_MHz": 0.95, "axial_b_MHz": {"HSE06": 1.9, "DD-PBE0": 1.72, "r²SCAN": 1.85, "PBEsol": 2.1}, "principal_values_in_HSE06_MHz": [5.46, -0.46, -0.04], "axis_of_b_in_HSE06": "0.05 0.48 0.88", "quadrupole_coupling_eQVzz/h_MHz": {"HSE06": -4.04, "DD-PBE0": -4.05, "r²SCAN": -3.86, "PBEsol": -3.82}, "η_in_HSE06": 0.3}, {"nucleus": "¹⁷O", "count": 2, "place_Å": "1.79 3.07 0.68", "from_the_nearest_atom_with_the_most_spin_Å": 3.62, "neighbours": "2 Si at 1.60 to 1.63 Å", "spin_on_each_atom": {"HSE06": 0.001, "DD-PBE0": 0.001, "r²SCAN": 0.002, "PBEsol": 0.002}, "spin_in_its_sphere_in_HSE06": {"p": 0.001}, "isotropic_a_MHz": {"HSE06": -0.72, "DD-PBE0": -0.54, "r²SCAN": -0.91, "PBEsol": -1.27}, "core's_part_of_a_in_HSE06_MHz": 0.02, "axial_b_MHz": {"HSE06": -0.24, "DD-PBE0": -0.23, "r²SCAN": -0.23, "PBEsol": -0.24}, "principal_values_in_HSE06_MHz": [-1.2, -0.5, -0.47], "axis_of_b_in_HSE06": "0.50 0.86 0.14", "quadrupole_coupling_eQVzz/h_MHz": {"HSE06": -5.59, "DD-PBE0": -5.68, "r²SCAN": -5.35, "PBEsol": -5.32}, "η_in_HSE06": 0.12}, {"nucleus": "¹⁷O", "count": 2, "place_Å": "4.12 0.73 -1.37", "from_the_nearest_atom_with_the_most_spin_Å": 4.4, "neighbours": "2 Si at 1.61 to 1.63 Å", "spin_on_each_atom": {"HSE06": 0.002, "DD-PBE0": 0.001, "r²SCAN": 0.002, "PBEsol": 0.003}, "spin_in_its_sphere_in_HSE06": {"p": 0.001}, "isotropic_a_MHz": {"HSE06": -0.57, "DD-PBE0": -0.45, "r²SCAN": -0.81, "PBEsol": -0.93}, "core's_part_of_a_in_HSE06_MHz": 0.05, "axial_b_MHz": {"HSE06": -0.2, "DD-PBE0": -0.19, "r²SCAN": -0.23, "PBEsol": -0.23}, "principal_values_in_HSE06_MHz": [-0.97, -0.39, -0.34], "axis_of_b_in_HSE06": "0.92 -0.09 -0.38", "quadrupole_coupling_eQVzz/h_MHz": {"HSE06": -4.99, "DD-PBE0": -5.08, "r²SCAN": -4.76, "PBEsol": -4.73}, "η_in_HSE06": 0.33}, {"nucleus": "¹⁷O", "count": 2, "place_Å": "-2.65 -0.81 2.55", "from_the_nearest_atom_with_the_most_spin_Å": 3.76, "neighbours": "2 Si at 1.61 to 1.62 Å", "spin_on_each_atom": {"HSE06": 0.001, "DD-PBE0": 0.0, "r²SCAN": 0.001, "PBEsol": 0.001}, "isotropic_a_MHz": {"HSE06": -0.36, "DD-PBE0": -0.26, "r²SCAN": -0.47, "PBEsol": -0.63}, "core's_part_of_a_in_HSE06_MHz": 0.0, "axial_b_MHz": {"HSE06": -0.2, "DD-PBE0": -0.2, "r²SCAN": -0.19, "PBEsol": -0.19}, "principal_values_in_HSE06_MHz": [-0.75, -0.17, -0.15], "axis_of_b_in_HSE06": "-0.68 -0.16 0.71", "quadrupole_coupling_eQVzz/h_MHz": {"HSE06": -5.39, "DD-PBE0": -5.48, "r²SCAN": -5.13, "PBEsol": -5.12}, "η_in_HSE06": 0.28}], "agreement_between_methods": {"about": "Each is against HSE06. The overlap is 1 − Σ|s − s′|/Σ(|s| + |s′|) over all atoms, and is 1 where their spins are the same. The counts and the mean are over the shells above that have a principal value of 5 MHz or more in HSE06, and the mean is of the changes' sizes, in the principal value whose axis lies nearest to that of HSE06's largest.", "DD-PBE0": {"overlap_of_the_atoms'_spins": 0.99, "shells_with_the_same_sign_of_a": "5 of 5", "same_strongest_shell": true, "mean_change_in_the_largest_principal_value_percent": 8}, "r²SCAN": {"overlap_of_the_atoms'_spins": 0.99, "shells_with_the_same_sign_of_a": "4 of 5", "same_strongest_shell": true, "mean_change_in_the_largest_principal_value_percent": 26}, "PBEsol": {"overlap_of_the_atoms'_spins": 0.97, "shells_with_the_same_sign_of_a": "5 of 5", "same_strongest_shell": true, "mean_change_in_the_largest_principal_value_percent": 20}}, "host_crystal": {"space_group": "P3_221", "primitive_cell_Å": ["4.9192 0.0000 0.0000", "-2.4596 4.2602 0.0000", "0.0000 0.0000 5.4160"], "supercell_matrix": [[-2, 1, 0], [-2, -3, 0], [2, 1, 2]], "nearest_image_Å": 13}, "run_times": ["a rough start in PBEsol or PBEsol+U, an HSE06 relaxation, and the couplings in HSE06 and then in the three other methods, in VASP (144 atoms): 5,131 s on 16 vCPUs (AMD EPYC)."]}